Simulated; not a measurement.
{"formula": "LiMnVO4", "space_group": "Cmcm", "property": "Bader charges", "method": {"name": "r²SCAN+U (U = 1.7 eV on Mn and 1 eV on V), with Bader's analysis of the density", "program": "our DFT code", "known_error": "In our tests on over 100 crystals, our DFT code's and VASP's mean charges of an element differed by 0.01 e in the median, and by about 0.3 e at most, in perchlorates, where our DFT code's match a calculation with all the electrons."}, "notes": ["Sites are numbered by element in the order of the structure's list, and are given only where an element's atoms differ by 0.05 e or more.", "A Bader charge is not an oxidation state: in a salt it's usually smaller, and in an alloy it also counts how the atoms share the space.", "Our own script averages the atoms' charges, and gives any maximum of the density on a bond between two like atoms of a non-metal or metalloid to those atoms.", "The remaining notes are on the crystal's structure and ground state.", "In our tests on oxides of divalent Mn or Ni, the gap in r²SCAN with a U was mostly too narrow, by up to 1.8 eV.", "r²SCAN+U can choose the wrong magnetic order, or give one to a crystal that really has none."], "structure": {"cell": {"a": 5.781, "b": 8.685, "c": 6.302}, "sites": [["Li", "4c", 0, 0.3383, 0.25], ["Mn", "4a", 0, 0, 0], ["V", "4c", 0, 0.6442, 0.25], ["O", "8f", 0, 0.2445, 0.5296], ["O", "8g", 0.2372, 0.5195, 0.25]], "relaxed_in": "r²SCAN+U (U = 1.7 eV on Mn and 1 eV on V)", "starting_structure": "a measured one from the Crystallography Open Database"}, "values": {"mean_charges_e": {"Li": 0.9, "Mn": 1.62, "V": 2.26, "O": -1.19}, "charges_of_unlike_sites_e": {"O1": -1.15, "O2": -1.24}, "mean_basin_volumes_Å3": {"Li": 3.2, "Mn": 9.6, "V": 7.5, "O": 14.7}}, "ground_state": {"method": "r²SCAN+U", "program": "our DFT code", "energy_above_hull_meV_per_atom": 0, "magnetic_order": "antiferromagnetic"}, "run_times": {"this_property": ["Our DFT code, r²SCAN+U single point with Bader charges (28 atoms, 120 k-points, spin-polarised): 35 s on 16 vCPUs (AMD EPYC)."]}}